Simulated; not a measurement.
{"formula": "V5Mn4Co", "space_group": "P4/mmm", "property": "plasma frequency and Fermi velocity", "method": {"name": "r²SCAN", "program": "The DFT code and BoltzTraP2 26.3.1", "known_error": "In our tests on 28 metals, its plasma frequencies missed the measured ones by 13% in the median and were mostly too high, most of all in the magnets Fe and FeSn, at 1.7 and 2.6 times the measured."}, "notes": ["BoltzTraP2 interpolated the bands from 1020 irreducible k-points. The sums over the Fermi surface are at 300 K, without spin–orbit coupling. The plasma frequency is Drude's, unscreened. All electrons are taken to have one mean free path λ, which isn't calculated. Correlations that make electrons heavier are left out.", "These are the figures of the magnetic order that is given, and can change much with that order.", "The remaining notes are on the crystal's structure and ground state.", "r²SCAN puts the magnetic metals Cr, Fe and Co too low in energy beside many of their compounds, so one that has been made can seem unstable, most of all where that element is among its competing phases.", "r²SCAN can give a metal moments that are too large, or that the real one lacks, and can choose the wrong order.", "r²SCAN's large moments on V made several metals' volumes over 5% too large in our tests."], "values": {"plasma_frequency_eV": 3.46, "rms_fermi_velocity_1e5_m_per_s": 3.48, "resistivity_times_mean_free_path_1e-16_ohm_m2": 16.5, "lowest_plasma_frequency_eV": 2.61, "highest_plasma_frequency_eV": 3.81, "resistivity_times_mean_free_path_along_best_axis_1e-16_ohm_m2": 14.1, "resistivity_times_mean_free_path_along_worst_axis_1e-16_ohm_m2": 25.3, "spin_polarisation_of_current_percent": -44}, "structure": {"cell": {"a": 2.966, "c": 14.626}, "sites": [["V", "1a", 0, 0, 0], ["V", "2g", 0, 0, 0.2031], ["V", "2g", 0, 0, 0.4049], ["Mn", "2h", 0.5, 0.5, 0.1013], ["Mn", "2h", 0.5, 0.5, 0.303], ["Co", "1d", 0.5, 0.5, 0.5]], "relaxed_in": "r²SCAN", "starting_structure": "a calculated one from the Alexandria database"}, "ground_state": {"method": "r²SCAN", "program": "dft", "energy_above_hull_meV_per_atom": 36, "magnetic_order": "ferrimagnetic"}, "notes_on_the_results": {"notes": ["The plasma frequency is 3.81 eV in the ab plane and 2.61 along c, with a root mean square of 3.46.", "The resistivity times λ is 14.1 × 10⁻¹⁶ Ω m² in the ab plane and 25.3 along c, with a harmonic mean of 16.5.", "The mean plasma frequency is 1.84 eV for the majority spin and 2.93 eV for the minority spin, which add in squares. In these sums the two spins have 0.26 and 0.23 states per eV and atom, with root-mean-square velocities of 2.54 and 4.30 × 10⁵ m/s. With one relaxation time, the current's spin polarisation is 44%, in favour of the minority spin."]}, "run_times": {"this_property": ["r²SCAN single point with band energies, 8 runs (10 atoms, 864 k-points, spin-polarised): from 19 s (bands at 77 k-points) to 37 s (bands at 320 k-points) on 16 vCPUs (AMD EPYC), summing to 3.9 min.", "BoltzTraP2, band interpolation and Boltzmann transport, 4 runs (10 atoms): from 7 s (20 bands, 77 irreducible k-points) to 14 s (20 bands, 1,020 irreducible k-points) on 4 vCPUs (Intel Xeon), summing to 38 s.", "Together these used 64 vCPU-minutes."]}}